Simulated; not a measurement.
{"formula": "Ba3Cr2O8", "space_group": "R-3m", "property": "the electronic and static permittivities, Born charges and optical vibrations at Γ", "method": {"name": "the dielectric response, starting from the crystal as relaxed in HSE06+D3", "program": "our DFT code", "as_run": ["Our DFT code calculated the response to a field and the vibrations at Γ by perturbation theory in HSE06+D3, for the relaxed crystal, in its magnetic order and averaged over that order's domains. The force constants come from a coarser k-mesh than usual, on which soft polar vibrations come out too soft."], "in_general": "Perturbation theory gives the electronic permittivity and, except in most magnets, the Born charges. Where it can't take the ground state's functional, another stands in. Harmonic vibrations give the ions' part. Against measurements, r²SCAN's electronic permittivity was typically 5% off (HSE06's 2%), at worst 31% high or 66% low, and the top frequency 3%. Across 120 crystals, r²SCAN's static permittivity was typically 4% off below 20, and 21% above. Our DFT code gives the electrons' response and force constants. A repeat uses VASP. Our own scripts take slopes where runs give only forces or Berry phases, impose symmetry and sum rules, find the modes, and apply Gonze and Lee's formulas."}, "notes": ["Our DFT code calculated the response to a field and the vibrations at Γ by perturbation theory in HSE06+D3, for the relaxed crystal, in its magnetic order and averaged over that order's domains. The force constants come from a coarser k-mesh than usual, on which soft polar vibrations come out too soft."], "caution": "Some of these results are doubtful; see the notes after them.", "structure": {"cell": {"a": 5.687, "c": 21.141}, "sites": [["Ba", "3a", 0, 0, 0], ["Ba", "6c", 0, 0, 0.2058], ["Cr", "6c", 0, 0, 0.4068], ["O", "6c", 0, 0, 0.3281], ["O", "18h", 0.1608, 0.8392, 0.5658]], "relaxed_in": "HSE06+D3", "starting_structure": "a measured one from the Crystallography Open Database"}, "values": {"electronic_permittivity": null, "static_permittivity": null, "refractive_index": null, "birefringence": null, "lowest_optical_vibration_at_Γ_in_cm⁻¹": null, "highest_vibration_at_Γ_without_the_longitudinal_shift_in_cm⁻¹": null, "highest_vibration_at_Γ_with_the_longitudinal_shift_in_cm⁻¹": null}, "notes_on_the_results": {"notes": ["This tool's values are printed only as calculated, and are too unsure to count as results. It has a soft vibration that may be polar, which may need a finer k-mesh than is used for a cell of this size.", "Electronic permittivity ε∞, with the ions held: 3.74 in the plane of a and b and 3.78 along c, with a mean of 3.76. Well below the gap and above the vibrations, the mean gives a refractive index of 1.938, and the birefringence is 0.010, with the higher index for a field along c.", "Born charges in e, as means over directions: Ba1 +2.76 (principal values +2.42, +2.93 and +2.93), Ba2 +3.09 (principal values +2.86, +2.86 and +3.53), Cr +3.66, O1 −1.92 (principal values −3.59, −1.09 and −1.09), O2 −2.07 (principal values −3.41, −1.40 and −1.39).", "The static permittivity is too unsure to count as a result. A polar vibration, at 33 cm⁻¹, is too near zero to tell whether the crystal would distort, since for such a vibration a real frequency under 60 cm⁻¹ can't be told from an imaginary one. As calculated, the static permittivity would be 39.9 in the plane of a and b and 10.9 along c, with a mean of 30.2. The polar vibrations' mean frequency, weighted by what each adds and taken over inverse squares, is only roughly 40 cm⁻¹.", "Optical vibrations at Γ, without the longitudinal shift, run from 33 to 899 cm⁻¹, and number 36. The lowest one's kinetic energy is 60% Ba and 38% O, and the highest one's 96% O. With the field that a long polar wave brings, the highest frequency in any direction is 953 cm⁻¹, and that vibration's kinetic energy is 76% O and 24% Cr."], "on_the_method": {"caveats": ["This tool's values are printed only as calculated, and are too unsure to count as results. It has a soft vibration that may be polar, which may need a finer k-mesh than is used for a cell of this size.", "The static permittivity is too unsure to count as a result. A polar vibration, at 33 cm⁻¹, is too near zero to tell whether the crystal would distort, since for such a vibration a real frequency under 60 cm⁻¹ can't be told from an imaginary one."]}}, "run_times": {"this_calculation": ["Our DFT code, HSE06+D3 DFPT Γ-point phonons with their ground state (26 atoms, 9 k-points, spin-polarised): 2.2 h on 32 vCPUs (AMD EPYC).", "Our DFT code, HSE06 single point (26 atoms, 24 k-points, spin-polarised): 5.6 min on 16 vCPUs (AMD EPYC).", "Our DFT code, HSE06 DFPT permittivity and Born charges with their ground state (26 atoms, 24 k-points, spin-polarised): 37 min on 32 vCPUs (AMD EPYC).", "Together these used 91 vCPU-hours."]}}